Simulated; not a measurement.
{"formula": "MnScInF6", "space_group": "P312", "property": "orbital make-up of the electronic states", "method": {"name": "r²SCAN+U (U = 1.7 eV on Mn), with Löwdin's projections of the states", "program": "our DFT code", "known_error": "In our tests on eleven compounds of Cr to Ni, VASP's U, which acts on other orbitals than our DFT code's, gave the d states 1 to 9 points more of the valence edge, in one made the lowest empty state another band's, and moved the d states' centre up by up to 0.4 eV and the anion's p down by up to 0.6 in the five where those were compared, while another choice of orbitals often changes a share by 10 to 60% of itself."}, "notes": ["Our DFT code projects the states on free atoms' orbitals, made orthogonal by Löwdin's method, and our own script averages over energy, so counts and shares are approximate.", "A shell's centre is the mean energy of the middle 80% of its filled states, over all its element's atoms, and its marks are the means around their 10% and 90% points. Its count includes its share of the bonds, so a formally empty shell has one too.", "What a shell has below the lowest energy that is counted, as in the 2s bands of N, O and F, is left out, so its count can be short.", "Energies are from the valence-band top, and states are counted down to −12 eV, or −17 for In 5s. A shell may have gaps between its marks, so its centre is a mean and needn't be a level. Weight in a distant band can pull a mark far out, and the centre too.", "The U lowers the filled states of the shell that it acts on and raises the empty ones, so these figures depend on its size.", "The shares of the highest filled and the lowest empty state are means over any states that are degenerate with them. Those within 0.3 eV can differ, since a flatter band nearby can outweigh that state.", "The rest of the states lies in shells that aren't named, such as most elements' outer s, or in no orbital, as between the atoms. Most metals' empty p shells aren't projected on, so their neighbours' counts and shares take in part of that weight.", "The d shell of Sc is wide enough to take in part of the neighbours' states, so its weight in the filled states can be too high.", "These states are calculated without spin–orbit coupling, which would split In 5p.", "The remaining notes are on the crystal's structure and ground state.", "In our tests on five chlorides and bromides, the gap in r²SCAN with a U was up to 1.5 eV too narrow. We have tested no fluoride, whose gap may be several eV too narrow.", "r²SCAN+U can choose the wrong magnetic order, or give one to a crystal that really has none."], "caution": "The crystal's structure or ground state is in some doubt; see the notes after the results.", "values": {"filled_shells": {"Mn 3d": {"electrons_per_atom": 5.1, "centre_eV": -2.07, "lower_mark_eV": -5.3, "upper_mark_eV": -0.5}, "Sc 3d": {"electrons_per_atom": 1.0, "centre_eV": -5.14, "lower_mark_eV": -5.8, "upper_mark_eV": -3.6}, "In 5s": {"electrons_per_atom": 1.9, "centre_eV": -1.14, "lower_mark_eV": -5.1, "upper_mark_eV": -0.3}, "In 5p": {"electrons_per_atom": 0.3, "centre_eV": -4.68, "lower_mark_eV": -5.6, "upper_mark_eV": -3.0}, "F 2p": {"electrons_per_atom": 5.6, "centre_eV": -4.5, "lower_mark_eV": -5.6, "upper_mark_eV": -3.5}}, "shares_within_0.3_eV_of_the_valence_band_top_percent": {"In 5s": 41, "Mn 3d": 30, "F 2p": 27, "Sc 3d": 1, "the rest": 1}, "shares_within_0.3_eV_of_the_conduction_band_bottom_percent": {"In 5p": 59, "Sc 3d": 11, "F 2p": 2, "the rest": 27}, "shares_of_the_highest_filled_state_percent": {"In 5s": 43, "F 2p": 29, "Mn 3d": 27}, "shares_of_the_lowest_empty_state_percent": {"In 5p": 57, "Sc 3d": 5, "F 2p": 1, "the rest": 37}, "other_spins_edge_below_the_valence_band_top_eV": 0.41, "other_spins_edge_above_the_conduction_band_bottom_eV": 0.28, "top_and_bottom_have_opposite_spins": false}, "structure": {"cell": {"a": 5.631, "c": 5.71}, "sites": [["Mn", "1a", 0, 0, 0], ["Sc", "1c", "1/3", "2/3", 0], ["In", "1f", "2/3", "1/3", 0.5], ["F", "6l", 0.0556, 0.3468, 0.1943]], "relaxed_in": "r²SCAN+U (U = 1.7 eV on Mn)", "starting_structure": "a calculated one from the Alexandria database"}, "ground_state": {"method": "r²SCAN+U", "program": "our DFT code", "energy_above_hull_meV_per_atom": 69, "magnetic_order": "ferromagnetic", "kind_of_order_is_decided_in_this_method": false}, "notes_on_the_results": {"notes": ["The remaining notes are on the crystal's structure and ground state.", "The magnetic order is undecided, since the lowest states are too close to rank with confidence.", "The gap depends on the order: in r²SCAN+U and on the same k-points, another state, with opposed spins and no net moment, has a gap that is 0.26 eV wider."]}, "run_times": {"this_property": ["Our DFT code, r²SCAN+U single point with density of states (9 atoms, 5×5×5 k-mesh, 1,440-point k-mesh for the density of states, spin-polarised): 53 s on 16 vCPUs (AMD EPYC)."]}}